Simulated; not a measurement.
{"formula": "Mg2CdZnS4", "space_group": "I-42m", "property": "vacancy", "of": {"defect": "Zn vacancy", "charge": 0}, "method": {"name": "r²SCAN supercell, relaxed in a fixed cell", "program": "dft", "known_error": "In 25 pure metals the vacancy's energy was 0.3 eV from the measured one on average and up to 1.1 eV off, and five vacancies other than O's in compounds with a gap were 0.2 to 1.1 eV too low; no alloy or metallic compound was checked, and of magnetic compounds only two oxides, whose O vacancies were 0.3 and 0.9 eV too high."}, "notes": ["It is in a supercell of 64 atoms that repeats every 11.3 Å.", "In the compound the chemical potential of Zn is at most its element's, and wherever it is lower, the vacancy costs less by as much.", "Only the neutral defect was calculated, though in a crystal with a gap a charged one may cost less.", "The remaining notes are on the crystal's structure and ground state.", "The gap in r²SCAN is typically 20 to 30% too narrow, by our tests."], "caution": "Some of these results are doubtful; see the notes after them.", "values": {"formation_energy_with_its_atom_put_in_its_element_eV": 4.88, "element_as": "hcp Zn (space group P6_3/mmc)", "change_of_net_moment_muB": 0.0}, "structure": {"cell": {"a": 5.669, "c": 11.184}, "sites": [["Mg", "4d", 0, 0.5, 0.25], ["Cd", "2a", 0, 0, 0], ["Zn", "2b", 0, 0, 0.5], ["S", "8i", 0.2348, 0.2348, 0.3748]], "relaxed_in": "r²SCAN", "starting_structure": "a calculated one from the Alexandria database"}, "ground_state": {"method": "r²SCAN", "program": "dft", "energy_above_hull_meV_per_atom": 22, "magnetic_order": "none"}, "notes_on_the_results": {"notes": ["With no atom moved, it would take 5.50 eV in a run without spin, and perhaps far less with spin.", "Relaxing moves the nearest atoms: 4 S by 0.01 to 0.43 Å inwards. That counts only the distance from the site, and the whole move is up to 0.84 Å. The only distance that shortens by 0.4 Å or more, to under 3.6 Å, is S–S, from 3.77 to 2.12 Å.", "The crystal's gap in r²SCAN is 2.91 eV, and the vacancy leaves 4.0 electrons in it, about 0.4 eV above the valence band. Its empty levels lie down to about 0.3 eV under the conduction band, and further filled levels lie up to about 0.2 eV above the valence band.", "A learned potential (PET-OMat) gave DFT its first guess, and found no other low minimum by pushing the atoms around this vacancy. Two further starting structures for DFT had a new bond between two of the vacancy's anions. One of those gave the lowest form. Also relaxed: the same site from its first guess, 0.32 eV higher (its largest move is S's 0.07 Å); the same site from a starting structure with bonded anions, 0.37 eV higher (its largest move is S's 0.90 Å, its shortest new contact is S–S at 2.12 Å and its highest filled level lies about 0.5 eV above the valence band)."]}, "run_times": {"this_property": ["The learned potential PET-OMat, relaxations of a supercell with a vacancy (63 atoms, 1 defect position): 28 s on 16 vCPUs (AMD EPYC).", "r²SCAN relaxation in a fixed cell, 5 runs (9 k-points): from 20 s (63 atoms, 4 steps) to 38 s (63 atoms, 7 steps) on 16 vCPUs (AMD EPYC), summing to 2.4 min.", "r²SCAN single point, 10 runs (63 atoms): from 20 s to 44 s (both of those: 9 k-points, spin-polarised) on 16 vCPUs (AMD EPYC), summing to 5.3 min.", "r²SCAN single point, 3 runs: from 6 s (8 atoms, 72 k-points) to 39 s (63 atoms, 9 k-points) on 4 vCPUs (AMD EPYC), summing to 53 s.", "Together these used 2.2 vCPU-hours.", "Its runs, timed or not, include those on the perfect crystal, but not any shared ones behind its element's energy."]}}